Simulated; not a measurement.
{"material": "amorphous In₇₂Ga₁₂Sn₉Zn₇ oxide", "nominal_atomic_percent": {"Ga": 4.78, "In": 28.69, "O": 60.16, "Sn": 3.59, "Zn": 2.79}, "how_its_cells_were_made": "The learned potential PET-MAD-S 1.6 cooled 6 melts of about 100 atoms (starting temperature 3200 to 3400 K) at 71 to 220 K/ps, with its pressure corrected to DFT's, to 45% of their starting temperature, and then to 300 K in a few ps. VASP, in r²SCAN+rVV10 without spin, then relaxed each glass's atoms and volume at 0 K. Springs kept the hot anions from pairing. So fast a quench leaves more disorder than a real glass has, and the composition may really crystallise or unmix.", "cell": "Number 1 of 6. One cell's values scatter about the glass's.", "atoms_in_the_cell": {"Ga": 5, "In": 29, "O": 60, "Sn": 3, "Zn": 3}, "structure": {"method": "A learned potential's quench, last relaxed in r²SCAN+rVV10 by our DFT code.", "cubic_cell_side_angstrom": 10.993, "positions_angstrom": {"Ga": [[8.17, 8.89, 1.87], [1.33, 1.95, 2.79], [8.32, 5.75, 4.64], [5.64, 5.12, 8.37], [2.2, 2.0, 10.87]], "In": [[0.06, 3.98, 5.4], [8.66, 3.91, 7.54], [9.75, 0.59, 3.93], [5.29, 2.05, 8.2], [4.05, 7.96, 5.77], [6.88, 2.16, 5.05], [4.34, 2.66, 2.67], [3.93, 10.39, 7.74], [0.15, 4.54, 10.52], [5.51, 5.2, 5.22], [8.13, 6.64, 10.32], [9.65, 1.76, 10.65], [4.14, 10.89, 4.51], [0.01, 7.28, 1.3], [3.21, 2.84, 5.67], [0.39, 1.77, 7.95], [7.52, 7.42, 7.42], [9.43, 3.58, 2.43], [7.05, 1.01, 1.94], [7.28, 9.81, 9.73], [1.45, 10.1, 9.87], [2.62, 4.53, 8.32], [1.76, 9.83, 2.15], [2.32, 5.99, 3.32], [8.5, 0.48, 7.35], [10.4, 8.02, 4.41], [4.54, 0.38, 10.8], [4.41, 7.81, 9.67], [3.31, 5.22, 0.37]], "O": [[1.63, 3.19, 7.03], [8.13, 2.58, 0.85], [4.36, 4.09, 7.19], [8.39, 7.49, 5.38], [8.46, 8.61, 0.1], [9.82, 5.87, 0.33], [1.09, 5.8, 8.96], [3.79, 8.31, 7.74], [5.87, 3.59, 9.39], [7.54, 4.42, 5.72], [3.65, 9.68, 2.87], [8.08, 0.27, 5.27], [4.36, 1.15, 6.45], [2.58, 0.32, 0.69], [5.42, 9.43, 5.33], [9.25, 7.41, 8.64], [10.81, 3.01, 0.99], [7.51, 5.44, 8.5], [1.96, 0.09, 7.88], [10.77, 10.0, 4.93], [2.48, 2.83, 1.63], [8.21, 2.24, 3.46], [9.43, 7.79, 2.63], [10.15, 5.36, 6.75], [10.47, 10.96, 7.47], [6.87, 5.44, 0.54], [3.56, 1.76, 9.54], [1.55, 5.75, 1.33], [5.63, 0.05, 8.89], [6.81, 5.54, 3.55], [0.85, 8.96, 0.51], [2.13, 3.82, 10.24], [5.01, 3.33, 4.59], [4.1, 5.73, 9.41], [6.55, 8.13, 2.42], [0.84, 8.69, 8.4], [9.91, 2.5, 6.51], [4.38, 4.82, 2.1], [7.17, 2.18, 7.17], [2.82, 1.59, 3.99], [0.43, 0.36, 2.53], [9.85, 5.12, 3.83], [4.39, 7.25, 0.83], [6.47, 7.83, 9.4], [8.5, 10.6, 2.44], [10.91, 2.54, 3.82], [1.16, 7.77, 3.14], [7.61, 9.53, 7.46], [5.43, 2.1, 0.98], [5.66, 1.04, 3.56], [0.64, 1.17, 10.03], [8.46, 0.54, 9.52], [2.0, 4.47, 4.68], [6.16, 10.35, 0.67], [2.72, 9.7, 5.66], [3.53, 9.64, 9.96], [10.01, 3.29, 9.17], [4.11, 6.56, 4.28], [5.66, 6.47, 6.86], [0.62, 7.68, 6.06]], "Sn": [[10.95, 6.94, 7.81], [0.91, 9.76, 6.64], [5.84, 6.3, 2.0]], "Zn": [[5.02, 9.1, 1.73], [7.28, 9.53, 5.45], [6.6, 3.53, 0.13]]}}, "density": {"method": "The volume that VASP's r²SCAN+rVV10 gave after the learned potential's quench.", "known_error": "It was 4% from the measured density (root mean square) in 45 oxide glasses and dense films.", "g_per_cm3": 6.49}, "thermal_conductivity": {"method": "Calculated by the harmonic theory of Allen and Feldman, in r²SCAN+rVV10 without spin, by our plane-wave PAW DFT code. That relaxed the cell's atoms again at its volume, to 0.003 eV/Å, and found its force constants by perturbation theory, at 500 eV and Γ. They were interpolated to 4×4×4 wavevectors, with the long-ranged forces of the Born charges. A mode's diffusivity sums its couplings to the others by the heat flux, and we gave that sum's delta function a Gaussian's standard deviation of 0.99 meV, which is four spacings of the lower half of the modes. The modes have Bose–Einstein statistics, and the structure is frozen at every temperature. Anharmonicity, the long free paths of sound waves, any electrons' heat and a film's interfaces are left out.", "known_error": "It usually reads low, and it failed its check on films. For about 55 bulk oxide glasses at room temperature, it gave a median 0.8 of the measured value, and 0.65 to 1.1 for eight in ten. About a quarter of those were measured as diffusivities, which we multiplied by our own heat capacities. For 19 oxide and nitride films the median was 0.8 too, but that range was 0.5 to 1.6, and it predicted the changes between one laboratory's films no better than assuming none. In–Zn and In–Ga–Zn oxides read 0.45 to 0.75, and no oxide of Hf or Zr could be checked. Other temperatures are nearly unchecked, and the cold values can be much lower still, as Si₃N₄'s was at 100 K.", "at_300_k_w_per_m_k": 0.776, "along_x_y_and_z_at_300_k_w_per_m_k": [0.775, 0.765, 0.786], "by_temperature_w_per_m_k": {"100 K": 0.446, "150 K": 0.581, "200 K": 0.672, "250 K": 0.733, "300 K": 0.776, "400 K": 0.826, "500 K": 0.853, "600 K": 0.869}}, "dielectric_response": {"method": "Perturbation theory in r²SCAN+rVV10 by our DFT code, on a shifted 2×2×2 mesh, with the ions' part from the harmonic modes at Γ. One soft mode can dominate that part in a cell.", "known_error": "These weren't themselves checked against measurements. In 356 oxide cells both constants were a median 2% above those of a method in VASP, whose static constant erred by about 25% against measured oxides. That one was 1.6 to 1.8 times too high for five of nine films with much La or Zr, and only 0.4 to 0.6 of the four highest measured constants, those of Nb₂O₅, SrTa₂O₆, LaLuO₃ and a bismuth borate.", "electronic_dielectric_constant": 4.33, "static_dielectric_constant": 14.9, "mean_born_charges_e": {"Ga": 3.0, "In": 3.24, "O": -2.11, "Sn": 3.88, "Zn": 2.12}}, "notes_on_the_results": {"remarks": ["2 of the 6 melts showed Bragg peaks at first, and ended amorphous only when cooled again, faster."]}, "run_times": ["r²SCAN+rVV10 relaxation, perturbation theory with a field and Allen–Feldman sums in our DFT code (100 atoms): 777 s on 16 vCPUs (AMD EPYC)."]}